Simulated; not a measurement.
{"formula": "NaScMo2O8", "space_group": "P-3m1", "property": "spin–orbit splittings at the band edges", "method": {"name": "r²SCAN with spin–orbit coupling", "program": "dft", "known_error": "In our tests on 11 semiconductors with no atom heavier than tellurium, r²SCAN's split-off energies were typically 5% under the measured ones (in Carrier and Wei, arXiv:cond-mat/0403409), while its gaps are usually too narrow, and its spin splittings have had only one test against measurement (Sakano et al., arXiv:1205.3005)."}, "notes": ["The bands, and so the gap, were made self-consistent with spin–orbit coupling, with no atom moved.", "The crystal has an inversion, which with time reversal keeps every level twofold, so no band's spins are split.", "The remaining notes are on the crystal's structure and ground state.", "In a wide-gap oxide of Ti, V, Nb, Ta, Mo or W, the gap in r²SCAN is typically 0 to 15% below the measured edge of absorption, by our tests."], "structure": {"cell": {"a": 5.774, "c": 6.439}, "sites": [["Na", "1a", 0, 0, 0], ["Sc", "1b", 0, 0, 0.5], ["Mo", "2d", "1/3", "2/3", 0.2136], ["O", "2d", "1/3", "2/3", 0.9475], ["O", "6i", 0.1637, 0.8363, 0.2993]], "relaxed_in": "r²SCAN", "starting_structure": "a calculated one from the Open Quantum Materials Database"}, "values": {"r²SCAN_gap_without_the_coupling_eV": 4.11, "r²SCAN_gap_with_the_coupling_eV": 4.09, "valence_top_at": "Γ", "conduction_bottom_at": "Γ", "valence_spin_splitting_meV": 0, "valence_spin_splitting_coefficient_α_eV_Å": 0, "conduction_spin_splitting_meV": 0, "conduction_spin_splitting_coefficient_α_eV_Å": 0}, "ground_state": {"method": "r²SCAN", "program": "dft", "energy_above_hull_meV_per_atom": 10, "magnetic_order": "none"}, "notes_on_the_results": {"notes": ["Without the coupling, neither edge is a threefold level that lies clear of the other bands, so no split-off energy is given.", "The remaining notes are on the crystal's structure and ground state.", "Another structure of this formula, one built by analogy with a form of NaInMo₂O₈, in space group P-1, lies 10 meV per atom below the crystal."]}, "run_times": {"this_property": ["r²SCAN+SOC single point with band energies (12 atoms, 4×4×4 k-mesh, with a search for the band edges over many further k-points): 5 s on 16 vCPUs (Intel Xeon)."]}}